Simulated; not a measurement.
{"material": "amorphous SiO₂/largely crystalline HfO₂ with an oxide layer of 50% Ca and 50% U", "family": "dipole layers between amorphous silica and largely crystalline hafnia", "design": {"dopant": "U", "codopant": "Ca", "share": 50}, "added_cations_1e14_per_cm2": {"Ca": 3.63, "U": 3.63}, "method": "Learned potentials made this structure. NEP89 quenched the two films, and PET-MAD relaxed them, and then, with every mass set to 25 u, melted the middle of the stack at 5000 K, held it at 3200 K for 4.5 ps, cooled it to 1400 K in 9 ps and then to 100 K, and relaxed it. r²SCAN at 500 eV (PAW, Γ point, dipole correction) then relaxed it for up to 12 steps, towards 0.12 eV/Å. Atoms tagged 0 stayed where the potentials put them, and those tagged 2 moved as one body. The undoped stacks' and crystalline oxides' values were calculated beforehand in the DFT code, with the same PAW files. A threshold shift is the vacuum step of a blank, which is the same stack with a layer of HfO₂, less this stack's.", "check_against_measurements": "This method missed its check: for six elements, differences between mean shifts were 0.32 V off, where 0.25 was allowed and predicting no change gives 0.44. That supports a large change's direction, and not its size. The other quantities are unchecked. No measured shift was compared for Ca. No measured shift was compared for U.", "limits": "There is no silicon channel, gate metal or fixed charge, and the layer was put at the interface by hand. The potentials have no explicit long-range electrostatics. PET-MAD's energies favour large dipoles more than r²SCAN's do, so it probably exaggerates differences between layers. The slab's free faces can set its gap. The melt's height is fixed by an assumed volume for each oxide, which the added thickness mostly repeats.", "note": "This is one small glass. Its step scatters from glass to glass by 0.6 to 1.2 V, depending on the layer, so only the mean of many is a prediction. A state's shares are as the DFT code divides it among the atoms, and another division would give other shares.", "zero_of_the_shifts": "The blank only adds HfO₂ to HfO₂, which should shift nothing, yet its vacuum step lies 0.26 ± 0.05 V from that of the stack with no layer, for an unknown cause. So the zero of these shifts is unsure by about that much, and those from the blank were mostly more negative than the measured ones.", "threshold_shift_of_all_cells_V": {"mean": -0.321, "standard_error": 0.074, "cells": 124, "mean_from_the_stack_with_no_layer": -0.041}, "r2SCAN": {"vacuum_step_hafnia_less_silica_eV": -0.674, "slab_gap_eV": 1.631, "highest_filled_state_shares": {"O": 0.94, "Si": 0.0, "Hf": 0.04, "U": 0.01, "Ca": 0.01}, "lowest_empty_state_shares": {"O": 0.1, "Si": 0.0, "Hf": 0.0, "U": 0.9, "Ca": 0.0}, "threshold_shift_V": -0.06, "largest_force_left_eV_per_angstrom": 0.08, "dopants": {"Ca": {"effective_coordination_number": 5.0, "oxygen_bond_angstrom": 2.4, "share_of_its_oxygens_on_Si": 0.39, "share_of_its_oxygens_on_Hf": 0.61}, "U": {"effective_coordination_number": 3.9, "oxygen_bond_angstrom": 1.971, "share_of_its_oxygens_on_Si": 0.22, "share_of_its_oxygens_on_Hf": 0.44}}, "Si_O_Si_bridges": 40, "oxygens_on_one_Si": 16, "O_O_bonds": 0}, "structure_from_the_learned_potentials": {"cell_angstrom": [10.5, 10.5, 30.0], "elements": "O O Si O O O O O O O Si O O O Si Si O O Si Si O O Si Si O O Si O Si Si O Si Si Si Si Si O Si Si O Si O Si O O O O O Si O O O O O O Si O O O O O O O Si O O Si O O O O O O Hf Hf Hf O O O Hf O O O O O Hf O O O Hf Hf Hf O O O Hf O O O O O Hf O O O O O O O Hf O O O O Hf O Hf O O Hf Hf O O O Hf O O O O O Hf O Hf Hf Hf Hf O Hf O O O Hf O Hf O O O U U O O O O O O Ca U U O O Ca O Ca O O O O Ca", "tags": "101000101101001011110110100000111000111111111010111100001000001000010111221122212111221111121222212112122121221211111212211122222221111211122221111111111111111111111111", "positions_angstrom": [[8.547, 9.02, 10.21], [10.096, 2.97, 6.308], [2.462, 0.51, 11.39], [10.276, 7.886, 8.431], [8.275, 9.634, 7.787], [0.673, 5.413, 7.549], [7.991, 3.973, 10.688], [6.567, 9.819, 5.643], [1.293, 6.437, 10.001], [4.947, 1.414, 15.708], [7.968, 6.648, 6.657], [5.428, 3.838, 11.085], [10.433, 0.871, 7.852], [6.603, 4.826, 8.649], [5.293, 6.649, 11.862], [10.237, 1.318, 6.297], [6.416, 7.277, 16.674], [7.077, 4.62, 16.891], [1.731, 1.96, 13.943], [2.458, 5.653, 10.827], [8.426, 7.992, 5.801], [3.04, 2.001, 11.152], [0.802, 6.119, 13.333], [3.906, 7.888, 8.207], [5.567, 8.263, 11.899], [9.047, 0.356, 5.673], [1.273, 0.52, 8.683], [5.052, 3.951, 6.827], [8.095, 9.594, 6.175], [8.754, 8.41, 8.739], [3.856, 6.406, 11.119], [4.992, 9.346, 10.836], [3.004, 2.775, 9.726], [2.573, 0.771, 6.143], [4.541, 2.48, 7.278], [5.128, 10.182, 6.308], [9.818, 5.344, 16.101], [3.424, 1.49, 16.266], [7.833, 0.013, 10.746], [8.198, 10.334, 12.264], [6.537, 4.645, 10.288], [6.219, 10.317, 10.392], [7.614, 8.211, 16.102], [2.734, 4.327, 9.965], [1.8, 5.422, 12.274], [2.347, 10.496, 7.579], [8.802, 2.419, 16.441], [4.578, 6.407, 8.058], [9.063, 2.879, 10.066], [10.061, 2.844, 11.343], [0.298, 2.629, 14.069], [9.876, 5.316, 13.132], [7.896, 7.128, 8.226], [5.435, 1.147, 6.99], [3.135, 2.264, 6.482], [9.962, 4.317, 7.27], [8.375, 1.372, 9.944], [4.354, 2.448, 8.884], [2.32, 7.533, 7.968], [6.473, 6.124, 6.299], [8.878, 5.3, 6.547], [1.109, 0.936, 5.462], [4.241, 8.598, 9.615], [0.96, 6.769, 8.443], [9.624, 3.639, 8.717], [4.681, 8.892, 7.193], [5.628, 5.337, 7.45], [1.745, 2.091, 8.971], [3.78, 10.468, 5.384], [3.167, 8.633, 14.193], [6.557, 6.164, 10.929], [1.471, 10.396, 10.193], [5.743, 5.638, 22.606], [6.998, 2.136, 24.187], [5.764, 5.716, 20.411], [5.804, 0.298, 17.26], [8.466, 5.64, 22.792], [5.744, 2.137, 22.605], [5.706, 0.387, 24.562], [2.883, 0.773, 19.406], [5.704, 7.393, 24.561], [4.409, 0.519, 20.908], [2.918, 3.084, 14.005], [2.21, 0.989, 15.241], [0.451, 3.889, 24.554], [9.582, 7.388, 23.08], [1.661, 0.487, 21.023], [0.896, 7.352, 18.898], [7.584, 7.622, 14.558], [6.373, 5.895, 15.17], [0.245, 1.952, 20.47], [7.0, 9.135, 24.187], [6.732, 1.654, 18.339], [3.218, 2.139, 22.801], [5.746, 9.133, 22.604], [9.58, 3.888, 23.079], [0.452, 0.388, 24.554], [6.811, 10.496, 20.449], [8.468, 9.137, 22.793], [4.438, 7.263, 20.992], [1.857, 2.627, 19.512], [4.33, 7.391, 23.092], [2.054, 5.243, 20.133], [8.147, 7.386, 24.61], [2.892, 3.888, 24.613], [2.881, 9.141, 19.705], [5.704, 3.891, 24.562], [5.268, 9.284, 18.445], [8.145, 3.888, 24.606], [1.743, 9.137, 24.187], [4.357, 2.284, 19.033], [0.45, 7.388, 24.554], [9.11, 7.946, 16.695], [1.608, 8.08, 16.462], [3.21, 4.126, 18.996], [7.315, 9.815, 16.374], [2.788, 4.55, 15.581], [0.494, 5.632, 22.598], [4.6, 5.059, 15.563], [1.744, 5.636, 24.186], [6.999, 5.638, 24.187], [9.807, 7.528, 20.999], [4.624, 5.615, 18.818], [7.417, 4.482, 14.148], [9.581, 0.389, 23.081], [3.216, 9.141, 22.801], [2.892, 0.389, 24.616], [3.216, 5.64, 22.8], [0.491, 2.136, 22.599], [8.147, 0.387, 24.609], [4.332, 0.389, 23.092], [9.636, 0.207, 21.015], [8.212, 9.085, 20.509], [0.746, 9.328, 20.161], [5.11, 9.101, 20.406], [4.332, 3.891, 23.09], [3.767, 10.103, 11.594], [5.87, 2.152, 20.303], [6.963, 3.935, 19.844], [0.493, 9.134, 22.599], [8.464, 2.137, 22.793], [1.745, 2.138, 24.185], [2.89, 7.388, 24.614], [0.207, 5.67, 20.451], [0.435, 7.704, 13.23], [3.516, 0.333, 17.403], [0.924, 0.254, 18.703], [1.534, 9.156, 14.673], [0.145, 6.525, 17.228], [4.594, 3.944, 20.925], [9.354, 2.208, 18.95], [9.386, 9.218, 19.012], [1.71, 0.67, 12.846], [6.837, 7.608, 20.278], [9.685, 5.263, 18.72], [3.33, 7.502, 18.146], [8.942, 3.508, 13.119], [8.193, 3.466, 17.927], [2.217, 5.324, 17.4], [2.954, 2.933, 16.848], [9.564, 0.222, 17.308], [10.426, 9.903, 15.102], [5.356, 3.349, 13.2], [9.996, 3.847, 21.007], [7.628, 2.249, 12.972], [1.523, 5.88, 14.756], [5.369, 6.014, 13.326], [8.616, 8.267, 12.675]]}, "structure_after_r2SCAN": {"cell_angstrom": [10.5, 10.5, 30.0], "elements": "O O Si O O O O O O O Si O O O Si Si O O Si Si O O Si Si O O Si O Si Si O Si Si Si Si Si O Si Si O Si O Si O O O O O Si O O O O O O Si O O O O O O O Si O O Si O O O O O O Hf Hf Hf O O O Hf O O O O O Hf O O O Hf Hf Hf O O O Hf O O O O O Hf O O O O O O O Hf O O O O Hf O Hf O O Hf Hf O O O Hf O O O O O Hf O Hf Hf Hf Hf O Hf O O O Hf O Hf O O O U U O O O O O O Ca U U O O Ca O Ca O O O O Ca", "tags": "101000101101001011110110100000111000111111111010111100001000001000010111221122212111221111121222212112122121221211111212211122222221111211122221111111111111111111111111", "positions_angstrom": [[8.476, 8.999, 10.203], [10.096, 2.97, 6.308], [2.402, 0.415, 11.374], [10.276, 7.886, 8.431], [8.275, 9.634, 7.787], [0.673, 5.413, 7.549], [7.896, 3.894, 10.647], [6.567, 9.819, 5.643], [1.24, 6.408, 9.996], [4.481, 1.018, 15.643], [7.968, 6.648, 6.657], [5.29, 3.82, 10.974], [10.433, 0.871, 7.852], [6.603, 4.826, 8.649], [5.177, 6.55, 11.874], [10.237, 1.318, 6.297], [6.138, 6.889, 16.646], [6.568, 4.191, 16.804], [1.335, 1.711, 13.868], [2.351, 5.598, 10.852], [8.426, 7.992, 5.801], [3.071, 1.891, 11.165], [0.497, 5.848, 13.274], [3.906, 7.888, 8.207], [5.487, 8.164, 11.964], [9.047, 0.356, 5.673], [1.273, 0.52, 8.683], [5.052, 3.951, 6.827], [8.095, 9.594, 6.175], [8.754, 8.41, 8.739], [3.729, 6.388, 11.129], [4.937, 9.273, 10.907], [3.018, 2.732, 9.762], [2.573, 0.771, 6.143], [4.541, 2.48, 7.278], [5.128, 10.182, 6.308], [9.251, 5.093, 15.899], [2.972, 1.144, 16.202], [7.795, -0.004, 10.743], [8.264, 10.365, 12.242], [6.46, 4.614, 10.267], [6.159, 10.27, 10.515], [7.249, 7.881, 16.015], [2.669, 4.264, 10.018], [1.64, 5.311, 12.263], [2.347, 10.496, 7.579], [8.227, 2.056, 16.375], [4.578, 6.407, 8.058], [8.972, 2.815, 9.993], [9.892, 2.666, 11.32], [-0.135, 2.295, 14.037], [9.615, 5.016, 12.99], [7.896, 7.128, 8.226], [5.435, 1.147, 6.99], [3.135, 2.264, 6.482], [9.962, 4.317, 7.27], [8.258, 1.322, 9.834], [4.354, 2.448, 8.884], [2.32, 7.533, 7.968], [6.473, 6.124, 6.299], [8.878, 5.3, 6.547], [1.109, 0.936, 5.462], [4.248, 8.571, 9.626], [0.96, 6.769, 8.443], [9.624, 3.639, 8.717], [4.681, 8.892, 7.193], [5.628, 5.337, 7.45], [1.748, 2.068, 9.006], [3.78, 10.468, 5.384], [2.846, 8.356, 14.35], [6.461, 6.108, 10.945], [1.461, 10.321, 10.142], [5.119, 5.202, 22.491], [6.374, 1.7, 24.072], [5.182, 5.289, 20.318], [5.28, -0.159, 17.16], [7.842, 5.204, 22.677], [5.119, 1.701, 22.49], [5.082, -0.048, 24.447], [2.289, 0.319, 19.291], [5.08, 6.957, 24.446], [3.8, 0.082, 20.812], [2.477, 2.862, 13.941], [1.758, 0.718, 15.15], [-0.173, 3.453, 24.439], [8.958, 6.953, 22.965], [1.044, 0.061, 20.891], [0.321, 6.927, 18.828], [7.228, 7.329, 14.473], [6.063, 5.534, 15.156], [-0.352, 1.536, 20.372], [6.376, 8.699, 24.072], [6.164, 1.195, 18.252], [2.594, 1.704, 22.686], [5.122, 8.698, 22.489], [8.956, 3.453, 22.964], [-0.172, -0.048, 24.439], [6.198, 10.091, 20.373], [7.844, 8.702, 22.678], [3.814, 6.809, 20.844], [1.251, 2.17, 19.355], [3.706, 6.956, 22.977], [1.466, 4.807, 20.041], [7.523, 6.951, 24.495], [2.268, 3.453, 24.499], [2.322, 8.718, 19.637], [5.08, 3.455, 24.447], [4.718, 8.852, 18.355], [7.521, 3.453, 24.491], [1.118, 8.702, 24.072], [3.779, 1.813, 18.966], [-0.174, 6.953, 24.439], [8.768, 7.689, 16.575], [1.13, 7.722, 16.426], [2.663, 3.662, 18.966], [6.859, 9.457, 16.283], [2.422, 4.247, 15.535], [-0.13, 5.197, 22.483], [4.233, 4.753, 15.384], [1.12, 5.2, 24.071], [6.375, 5.203, 24.072], [9.187, 7.094, 20.877], [4.084, 5.143, 18.703], [7.148, 4.167, 14.082], [8.957, -0.046, 22.966], [2.591, 8.705, 22.686], [2.267, -0.047, 24.501], [2.592, 5.204, 22.685], [-0.134, 1.701, 22.484], [7.523, -0.049, 24.494], [3.708, -0.046, 22.978], [9.031, -0.218, 20.898], [7.599, 8.66, 20.408], [0.128, 8.891, 20.038], [4.492, 8.665, 20.313], [3.708, 3.455, 22.975], [3.676, 9.984, 11.658], [5.285, 1.646, 20.225], [6.389, 3.462, 19.744], [-0.132, 8.698, 22.484], [7.84, 1.702, 22.678], [1.12, 1.702, 24.071], [2.266, 6.953, 24.5], [-0.379, 5.247, 20.328], [0.137, 7.436, 13.195], [2.964, -0.064, 17.28], [0.376, -0.262, 18.544], [1.177, 8.858, 14.699], [-0.337, 6.132, 17.087], [3.969, 3.528, 20.804], [8.78, 1.685, 18.845], [8.751, 8.804, 18.908], [1.474, 0.535, 12.707], [6.232, 7.166, 20.206], [9.192, 4.817, 18.523], [2.731, 6.994, 18.22], [8.621, 3.217, 13.027], [7.618, 3.014, 17.902], [1.699, 4.956, 17.32], [2.554, 2.605, 16.772], [9.031, -0.178, 17.22], [10.018, 9.557, 14.962], [4.979, 3.209, 13.019], [9.373, 3.43, 20.867], [7.169, 2.142, 12.655], [1.099, 5.538, 14.739], [5.173, 5.782, 13.267], [8.397, 8.246, 12.758]]}, "run_times": ["melt and quench of 2 cells with the learned potential PET-MAD, 64 runs (168 atoms): 3,967 to 7,503 s each on 4 vCPUs (AMD EPYC).", "r²SCAN relaxation, 128 runs (168 atoms): 435 to 2,648 s each on 16 vCPUs (AMD EPYC, Intel Xeon).", "HSE06 single point, 4 runs (168 atoms): 721 to 2,052 s each on 16 vCPUs (AMD EPYC, Intel Xeon)."]}